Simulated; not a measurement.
{"formula": "GaSe2", "space_group": "P1", "property": "relaxed structure and formation energy", "method": {"name": "r²SCAN+rVV10", "program": "dft", "known_error": "On compounds with a large volume per atom in our tests, it missed measured formation enthalpies by 0.06 eV per atom and volumes by 1.7% on average. Its competing phases and elements may have used any of our builds. Put on one zero, their energies agreed within 0.13 meV per atom in nine of ten, but about one magnetic run in fifty ended in another state."}, "notes": ["A learned potential took the relaxation's first steps, and DFT finished it. No distortion of lower symmetry was looked for, except any that an order of spins or orbitals brings, so the crystal may be unstable against one.", "The hull is built from a list of measured and predicted phases of these elements, in the same method. Most of those were relaxed by a learned potential and then loosely by DFT, which in a few left the potential's cell as it was.", "A label such as Ga1 counts that element's sites, in the structure's order.", "The formation energy is relative to α-Ga and trigonal Se."], "caution": "Some of these results are doubtful; see the notes after them.", "values": {"formation_energy_eV_per_atom": -0.497, "energy_above_hull_meV_per_atom": 82, "cohesive_energy_eV_per_atom": 3.31, "band_gap_eV": 1.05, "gap_is_direct": false, "least_direct_gap_eV": 1.11, "density_g_per_cm3": 5.08, "volume_Å3_per_atom": 24.81, "magnetic_order": "none", "dimensions_of_bonding": 3, "is_polar": true, "nearest_neighbours_Å": {"Ga–Se": 2.33, "Se–Se": 2.41}, "neighbours": {"Ga1": "4 Se (1 at 2.33, 2 at 2.45 and 1 at 2.48 Å) [GaSe₄, with angles of 90 to 133°]", "Ga2": "4 Se at 2.39 to 2.49 Å [GaSe₄ tetrahedron, angles 98 to 117°]", "Se1": "2 Ga at 2.33 and 2.39 Å (101° apart)", "Se2": "1 Ga at 2.40 Å and 1 Se at 2.41 Å (Ga–Se–Se 90°)", "Se3": "1 Se at 2.41 Å and 2 Ga at 2.45 and 2.48 Å", "Se4": "3 Ga (1 at 2.45, 1 at 2.46 and 1 at 2.49 Å)"}, "shortest_distances_of_other_pairs_Å": {"Ga–Ga": 3.64}, "lowest_mixture_of_other_formulas": [{"formula": "Ga2Se3", "space_group": "Cc", "share_of_atoms": 0.833, "formation_energy_eV_per_atom": -0.694, "structure_is_from": "the Materials Project"}, {"formula": "Se", "share_of_atoms": 0.167}], "energy_above_that_mixture_meV_per_atom": 82}, "structure": {"cell": {"a": 3.849, "b": 6.041, "c": 6.901, "alpha": 69.54, "beta": 87.06, "gamma": 81.91}, "sites": [["Ga", "1a", 0, 0, 0], ["Ga", "1a", 0.324, 0.582, 0.739], ["Se", "1a", 0.1234, 0.9949, 0.6667], ["Se", "1a", 0.4014, 0.4863, 0.4292], ["Se", "1a", 0.4973, 0.8919, 0.2387], ["Se", "1a", 0.8427, 0.4184, 0.9709]], "relaxed_in": "r²SCAN+rVV10", "before_relaxation": {"source": "a calculated one from the Alexandria database", "space_group": "P1", "cell": {"a": 3.939, "b": 6.284, "c": 7.283, "alpha": 67.44, "beta": 81.7, "gamma": 78.69}, "sites": [["Ga", "1a", 0, 0, 0], ["Ga", "1a", 0.3253, 0.5836, 0.7391], ["Se", "1a", 0.1466, 0.9945, 0.6752], ["Se", "1a", 0.4202, 0.4944, 0.4374], ["Se", "1a", 0.4667, 0.8975, 0.2341], ["Se", "1a", 0.8212, 0.4157, 0.9641]]}}, "notes_on_the_results": {"notes": ["Through its 4 Se, each Ga shares corners with 5 Ga (Ga–Se–Ga 98 to 107°).", "Another structure of this formula, one from the Materials Project in space group I-43m, lies 166 meV per atom above the crystal.", "No moments survive from a start with parallel spins.", "The band gap is indirect, from the zone-boundary point k = (0, 0.5, 0) to a point near k = (0.02, 0.23, −0.08). At their nearest, the two edges' k-points lie 0.29 Å⁻¹ apart. The least direct gap lies at a point near k = (0.02, 0.23, −0.08). Here k is in the reciprocal axes of the conventional cell.", "At its size, the gap in r²SCAN+rVV10 is typically 20 to 40% too narrow, by our tests, and can be under half the real one."]}, "run_times": {"relaxation_and_ground_state": ["The learned potential PET-MAD, first guess at the structure, which DFT may not use (6 atoms): 10 s on 4 vCPUs (Intel Xeon).", "r²SCAN+rVV10 single point (6 atoms, 72 k-points, spin-polarised): 49 s on 4 vCPUs (Intel Xeon).", "r²SCAN+rVV10 single point (6 atoms, 280 k-points): 18 s on 16 vCPUs (Intel Xeon).", "r²SCAN+rVV10 relaxation (6 atoms, 72 k-points, 9 steps): 12 s on 16 vCPUs (AMD EPYC).", "r²SCAN+rVV10 single point with band energies (6 atoms, 72 k-points, bands at 216 k-points): 12 s on 16 vCPUs (Intel Xeon).", "r²SCAN+rVV10 single point with band energies, 2 runs (6 atoms, 72 k-points): 16 s (bands at 75 k-points) and 19 s (bands at 81 k-points) on 4 vCPUs (AMD EPYC).", "Together these used 17 vCPU-minutes."]}}